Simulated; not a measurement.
{"formula": "Ca2ZrS4", "space_group": "Pbam", "property": "band gap under pressure", "method": {"name": "r²SCAN, from cells of slightly less and more volume with the shape and atoms relaxed, at 0 K", "program": "dft", "known_error": "In our tests of r²SCAN on nine mostly stiff crystals without moments, the gap's dE/d ln V was on average 1.0 eV from the measured one and its dE/dP 7 meV per GPa, though a soft crystal's error per GPa can be many times that."}, "notes": ["The remaining notes are on the crystal's structure and ground state.", "The gap in r²SCAN is typically 20 to 30% too narrow, by our tests."], "values": {"gap_slope_with_pressure_meV_per_GPa": -39.7, "gap_slope_with_log_volume_eV": 2.46, "least_direct_gap_slope_with_log_volume_eV": 2.46, "hydrostatic_bulk_modulus_GPa": 61.9}, "structure": {"cell": {"a": 6.999, "b": 11.764, "c": 3.888}, "sites": [["Ca", "4g", 0.0943, 0.3169, 0], ["Zr", "2b", 0, 0, 0.5], ["S", "4g", 0.238, 0.0453, 0], ["S", "4h", 0.1213, 0.7965, 0.5]], "relaxed_in": "r²SCAN", "starting_structure": "a calculated one from the Alexandria database"}, "ground_state": {"method": "r²SCAN", "program": "dft", "energy_above_hull_meV_per_atom": 23, "band_gap_eV": 1.6, "magnetic_order": "none"}, "notes_on_the_results": {"notes": ["With 2% less and more volume (steps of 0.02 in ln V), and the shape and atoms relaxed, the pressure changes by +1.29 and −1.18 GPa, which is a bulk modulus of 61.9 GPa. Each 1% of volume changes a by 0.28%, b by 0.47% and c by 0.24%.", "The r²SCAN gap changes by −49 meV when squeezed and by +49 meV when stretched, so dE/d ln V is 2.46 eV and dE/dP is −39.7 meV per GPa.", "The gap stays direct, so the least direct gap has nearly the same slope.", "The remaining notes are on the crystal's structure and ground state.", "Another structure of this formula, one from our own calculations in space group Cmmm, lies 21 meV per atom below the crystal."]}, "run_times": {"this_property": ["r²SCAN relaxation in a fixed cell, 8 runs (14 atoms, 120 k-points): from 7 s to 14 s (both of those: 3 steps) on 16 vCPUs (AMD EPYC), summing to 87 s.", "r²SCAN single point with band energies, 3 runs (14 atoms, 30 k-points, bands at 39 k-points): 20 to 21 s each on 4 vCPUs (AMD EPYC), summing to 62 s.", "Together these used 27 vCPU-minutes."]}}